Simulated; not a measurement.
{"formula": "C12H9EuN2O8", "space_group": "Cc", "property": "electric field gradients and quadrupole couplings", "method": {"name": "r²SCAN+rVV10", "program": "dft", "known_error": "In our tests on 74 crystals, none a known magnet or with a U, 83 quadrupole couplings lay typically 10% from the measured ones, but small ones can be far off, and in four salts with nearly degenerate d orbitals Fe's Mössbauer splittings were mostly 1.6 to 3 times too large."}, "notes": ["The gradients are for atoms at rest. Vzz is the tensor's principal value of largest size. A coupling is the size of eQVzz/h, for the isotope's tabulated quadrupole moment Q (Stone, IAEA, INDC(NDS)-0833, 2021). A site's number counts its element's sites in the structure's order.", "Spin–orbit coupling is left out, which can move the gradients at and beside Eu. In our tests it moved some heavy elements' by next to nothing, and Bi's in Bi₂Se₃ by over half.", "The gradients are those of the magnetic state, whose order, uneven filling of the orbitals or slight distortion can give a site a gradient or an asymmetry that the structure's symmetry forbids. Where it makes a site's atoms differ, the largest is given. An NQR line leaves out the hyperfine field of that order, which would split it.", "Our tests had no ²H, and no ¹⁴N in a molecule. Where water or a CH₃, NH₃ or NH₄ group turns, a measured coupling is an average, and can be far smaller.", "The remaining notes are on the crystal's structure and ground state.", "r²SCAN puts Eu's filled 4f levels too high, which narrows the gap of a compound of divalent Eu or closes it, and its volume can be 5% too small. It also binds trivalent Eu too weakly, by about 0.6 eV for each Eu atom beyond its usual error, in our test against measurement.", "Beside the open 4f shell of trivalent Ce, Eu or Yb, the gap in r²SCAN+rVV10 usually opens at the 4f levels, and was 4 to 8 times too narrow in our tests on five oxides.", "r²SCAN+rVV10 can choose the wrong magnetic order, or give one to a crystal that really has none."], "caution": "Some of these results are doubtful; see the notes after them.", "values": {"sites": {"N1": {"Vzz_1e21_V_per_m2": -8.23, "asymmetry": 0.13, "Vzz_axis": "at 58° to its shortest bond (to C)", "isotope": "14N", "quadrupole_coupling_size_MHz": 4.07, "highest_NQR_line_MHz": 3.19}, "N2": {"Vzz_1e21_V_per_m2": -8.38, "asymmetry": 0.19, "Vzz_axis": "at 59° to its shortest bond (to C)", "isotope": "14N", "quadrupole_coupling_size_MHz": 4.14, "highest_NQR_line_MHz": 3.31}, "H1": {"Vzz_1e21_V_per_m2": 2.86, "asymmetry": 0.06, "isotope": "2H", "quadrupole_coupling_size_MHz": 0.197, "highest_NQR_line_MHz": 0.151}, "H2": {"Vzz_1e21_V_per_m2": 2.88, "asymmetry": 0.02, "isotope": "2H", "quadrupole_coupling_size_MHz": 0.199, "highest_NQR_line_MHz": 0.15}, "H3": {"Vzz_1e21_V_per_m2": 1.16, "asymmetry": 0.4, "isotope": "2H", "quadrupole_coupling_size_MHz": 0.08, "highest_NQR_line_MHz": 0.068}, "H4": {"Vzz_1e21_V_per_m2": 2.78, "asymmetry": 0.06, "isotope": "2H", "quadrupole_coupling_size_MHz": 0.192, "highest_NQR_line_MHz": 0.147}, "H5": {"Vzz_1e21_V_per_m2": 3.49, "asymmetry": 0.1, "isotope": "2H", "quadrupole_coupling_size_MHz": 0.241, "highest_NQR_line_MHz": 0.187}, "H6": {"Vzz_1e21_V_per_m2": 3.43, "asymmetry": 0.1, "isotope": "2H", "quadrupole_coupling_size_MHz": 0.237, "highest_NQR_line_MHz": 0.184}, "H7": {"Vzz_1e21_V_per_m2": 3.49, "asymmetry": 0.12, "isotope": "2H", "quadrupole_coupling_size_MHz": 0.241, "highest_NQR_line_MHz": 0.188}, "H8": {"Vzz_1e21_V_per_m2": 3.21, "asymmetry": 0.14, "isotope": "2H", "quadrupole_coupling_size_MHz": 0.222, "highest_NQR_line_MHz": 0.174}, "H9": {"Vzz_1e21_V_per_m2": 2.91, "asymmetry": 0.04, "isotope": "2H", "quadrupole_coupling_size_MHz": 0.201, "highest_NQR_line_MHz": 0.153}, "Eu": {"Vzz_1e21_V_per_m2": null}, "C1": {"Vzz_1e21_V_per_m2": 3.57, "asymmetry": 0.08}, "C2": {"Vzz_1e21_V_per_m2": -1.63, "asymmetry": 0.84}, "C3": {"Vzz_1e21_V_per_m2": -1.3, "asymmetry": 0.89}, "C4": {"Vzz_1e21_V_per_m2": 2.74, "asymmetry": 0.28}, "C5": {"Vzz_1e21_V_per_m2": -1.31, "asymmetry": 1.0}, "C6": {"Vzz_1e21_V_per_m2": 3.48, "asymmetry": 0.13}, "C7": {"Vzz_1e21_V_per_m2": -3.17, "asymmetry": 0.5}, "C8": {"Vzz_1e21_V_per_m2": -2.94, "asymmetry": 0.86}, "C9": {"Vzz_1e21_V_per_m2": 3.04, "asymmetry": 0.21}, "C10": {"Vzz_1e21_V_per_m2": 3.73, "asymmetry": 0.3}, "C11": {"Vzz_1e21_V_per_m2": 3.74, "asymmetry": 0.45}, "C12": {"Vzz_1e21_V_per_m2": -1.8, "asymmetry": 0.9}, "O1": {"Vzz_1e21_V_per_m2": 13.4, "asymmetry": 0.5, "isotope": "17O", "quadrupole_coupling_size_MHz": 8.27, "highest_NQR_line_MHz": 2.37}, "O2": {"Vzz_1e21_V_per_m2": 12.9, "asymmetry": 0.71, "isotope": "17O", "quadrupole_coupling_size_MHz": 7.96, "highest_NQR_line_MHz": 2.21}, "O3": {"Vzz_1e21_V_per_m2": -12.3, "asymmetry": 0.84, "isotope": "17O", "quadrupole_coupling_size_MHz": 7.59, "highest_NQR_line_MHz": 2.06}, "O4": {"Vzz_1e21_V_per_m2": -13.0, "asymmetry": 0.79, "isotope": "17O", "quadrupole_coupling_size_MHz": 8.03, "highest_NQR_line_MHz": 2.2}, "O5": {"Vzz_1e21_V_per_m2": -11.7, "asymmetry": 0.67, "isotope": "17O", "quadrupole_coupling_size_MHz": 7.26, "highest_NQR_line_MHz": 2.03}, "O6": {"Vzz_1e21_V_per_m2": -12.7, "asymmetry": 0.6, "isotope": "17O", "quadrupole_coupling_size_MHz": 7.85, "highest_NQR_line_MHz": 2.22}, "O7": {"Vzz_1e21_V_per_m2": -10.6, "asymmetry": 0.92, "isotope": "17O", "quadrupole_coupling_size_MHz": 6.59, "highest_NQR_line_MHz": 1.77}, "O8": {"Vzz_1e21_V_per_m2": -13.4, "asymmetry": 0.5, "isotope": "17O", "quadrupole_coupling_size_MHz": 8.31, "highest_NQR_line_MHz": 2.39}}}, "structure": {"cell": {"a": 17.753, "b": 10.293, "c": 7.255, "beta": 97.44}, "sites": [["N", "4a", 0, 0.0881, 0], ["N", "4a", 0.0279, 0.3178, 0.8656], ["H", "4a", 0.1154, 0.2161, 0.4103], ["H", "4a", 0.1102, 0.41, 0.2327], ["H", "4a", 0.2037, 0.0915, 0.8848], ["H", "4a", 0.2267, 0.4495, 0.8055], ["H", "4a", 0.2379, 0.1386, 0.3291], ["H", "4a", 0.2583, 0.2221, 0.1619], ["H", "4a", 0.2829, 0.1972, 0.7504], ["H", "4a", 0.3374, 0.0799, 0.7346], ["H", "4a", 0.4869, 0.2637, 0.0197], ["Eu", "4a", 0.3942, 0.2406, 0.4573], ["C", "4a", 0.0123, 0.1429, 0.4988], ["C", "4a", 0.0364, 0.4401, 0.8107], ["C", "4a", 0.0685, 0.1031, 0.9428], ["C", "4a", 0.0824, 0.1316, 0.439], ["C", "4a", 0.0879, 0.2384, 0.8972], ["C", "4a", 0.1068, 0.4913, 0.7827], ["C", "4a", 0.1128, 0.0086, 0.4129], ["C", "4a", 0.1628, 0.2858, 0.8826], ["C", "4a", 0.1702, 0.4143, 0.8209], ["C", "4a", 0.3993, 0.4658, 0.1097], ["C", "4a", 0.4662, 0.0192, 0.7775], ["C", "4a", 0.4733, 0.4701, 0.0321], ["O", "4a", 0.1796, 0.0022, 0.3514], ["O", "4a", 0.2237, 0.2149, 0.9262], ["O", "4a", 0.2675, 0.2137, 0.2976], ["O", "4a", 0.3097, 0.1497, 0.6618], ["O", "4a", 0.3609, 0.4307, 0.6064], ["O", "4a", 0.3807, 0.3604, 0.1782], ["O", "4a", 0.4049, 0.0313, 0.3199], ["O", "4a", 0.4701, 0.1303, 0.7089]], "relaxed_in": "r²SCAN+rVV10", "starting_structure": "a measured one from the Crystallography Open Database"}, "ground_state": {"method": "r²SCAN+rVV10", "program": "dft", "energy_above_hull_meV_per_atom": 171, "magnetic_order": "ferromagnetic", "kind_of_order_is_decided_in_this_method": false}, "notes_on_the_results": {"notes": ["In 10²¹ V/m², Vzz comes out as +5.9 (asymmetry 0.41) at Eu. That isn't given as a value, since the f shell isn't half full, and this calculation can't be relied on for which of its orbitals are filled.", "By Löwdin's projections, N1's p orbital along the axis of Vzz holds 1.54 electrons, and the two across it 1.17 each on average; N2's p orbital along the axis of Vzz holds 1.55 electrons, and the two across it 1.17 each on average. These counts move charge from anions to cations, so they compare only between sites with like neighbours, and to about 0.03 electron. In our tests such counts followed large changes of a gradient, but not always those of about 10%.", "Where the asymmetry is near 1, Vzz's sign and axis say little.", "The remaining notes are on the crystal's structure and ground state.", "Its Eu has a moment of about 6 μB, which marks it as trivalent, or nearly so. The real trivalent ion has no moment in its ground state, since its orbital moment, which is left out here, cancels its spin. r²SCAN+rVV10 also puts its one empty majority-spin 4f level at or just above the Fermi level, which closes any real gap or makes it far too narrow.", "The magnetic order is undecided, since the lowest states are too close to rank with confidence."]}, "run_times": {"this_property": ["r²SCAN+rVV10 single point with electric field gradients, 2 runs (64 atoms, spin-polarised): 4.0 min (80 k-points) and 7.3 min (175 k-points) on 16 vCPUs (AMD EPYC).", "r²SCAN+rVV10 single point (64 atoms, 240 k-points, spin-polarised): 12 min on 16 vCPUs (AMD EPYC).", "Together these used 6.2 vCPU-hours."]}}